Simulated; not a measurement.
{"formula": "ErNiSb", "space_group": "F-43m", "property": "large polarons", "method": {"name": "r²SCAN, by Fröhlich's model and Feynman's solution of it, from the band masses, the Born charges and the vibrations at Γ", "program": "our DFT code", "known_error": "In our tests on six simple semiconductors and halides, the electrons' coupling lay within 20% of the value that follows from measurements in five (listed by Devreese, arXiv:cond-mat/0004497) and was half of it in CuCl (whose measured phonon we took from memory), and holes, edges of d or f bands and compounds of Pb, Bi or Po weren't tested; none of those tests used our PAW files with 4f in the core."}, "notes": ["Spin–orbit coupling is left out. Where an edge is made of the levels of Sb, other than s levels, it can change that carrier's mass severalfold, and the other values change with the mass.", "With 4f held in the core, the band edges are those of the other electrons, and the real crystal may have a 4f level between them.", "Masses are in electron masses, at the polar phonons' energy from each band edge, and α is the Fröhlich coupling. The model leaves out short-range forces, which can trap a carrier whatever its α.", "The remaining notes are on the crystal's structure and ground state.", "Er is calculated as trivalent, with its 4f electrons held in the core, so their moment and levels are left out. Its PAW file is pslibrary's, regenerated with an added f projector that was set by agreement with VASP.", "The ground state's values with spin–orbit coupling are our DFT code's without it, plus the changes that VASP finds in r²SCAN, since our DFT code can't add it with our PAW files that hold 4f electrons in the core."], "caution": "Some of these results are doubtful; see the notes after them.", "values": {"electron_frohlich_coupling": 0.214, "electron_polaron_binding_meV": 5.1, "electron_polaron_mass_m_e": 0.71, "hole_frohlich_coupling": 0.127, "hole_polaron_binding_meV": 3.1, "hole_polaron_mass_m_e": 0.31, "mean_longitudinal_polar_phonon_meV": 24}, "structure": {"cell": {"a": 6.268}, "sites": [["Er", "4a", 0, 0, 0], ["Ni", "4c", 0.25, 0.25, 0.25], ["Sb", "4b", 0.5, 0.5, 0.5]], "relaxed_in": "r²SCAN", "starting_structure": "a measured one from the Crystallography Open Database"}, "ground_state": {"method": "r²SCAN", "program": "our DFT code", "energy_above_hull_meV_per_atom": 0, "magnetic_order_without_4f_moments": "none"}, "notes_on_the_results": {"notes": ["ε∞ is 16.60 and ε₀ is 19.6, and 1/ε∞ − 1/ε₀, as a mean over directions, is 0.00913. The longitudinal polar modes that screen most lie at about 24 meV.", "Electrons, at X: the conductivity mass is 0.67, and α uses ⟨√m⟩² = 0.97. Summed over the polar modes, α is 0.21, and with a mean phonon of 24 meV the length √(ħ/2mω) is 12.8 Å. The polaron is bound by 5.1 meV, and its mass is 0.71. With the band's anisotropy, the coupling adds to the polaron's mass, to first order, as α = 0.28 would in a round band. By direction and band, the masses run from about 0.49 to 12 or more, so one mass stands for them only roughly.", "Holes, at Γ: the conductivity mass is 0.31, and α uses ⟨√m⟩² = 0.34, over 3 bands. Summed over the polar modes, α is 0.13, and with a mean phonon of 24 meV the length √(ħ/2mω) is 21.6 Å. The polaron is bound by 3.1 meV, and its mass is 0.31. By direction and band, the masses run from about 0.10 to 1.6 or more, so one mass stands for them only roughly.", "Each band within 0.12 eV of an edge is calculated out to 0.4 Å⁻¹ from it, and interpolated smoothly between the calculated directions. The conductivity mass is from the carriers' mean squared speed in those bands, by Boltzmann's weights. Their kT is set to two fifths of the phonons' energy, so that a parabolic band's current would be carried at that energy.", "For the coupling and the range of masses, a band is taken as a parabola in each direction, which understates α and the polaron's mass where it flattens further out. Where it doesn't reach the phonons' energy, the parabola is fitted where it comes nearest to that, and is rough. In the coupling, a split-off band counts by its Boltzmann factor at 300 K, or is left out if it's over 0.04 eV away and flat in some direction. A polaron's mass is the conductivity mass times the factor that Feynman's whole solution gives for the ellipsoid that best fits its band.", "With so narrow a calculated gap, ε∞ and a light band's mass can be far off, and the polarons' values with them.", "The remaining notes are on the crystal's structure and ground state.", "Without spin–orbit coupling, a narrow gap in r²SCAN of a compound of Sb, Te, Hg or Tl can be too wide as well as too narrow."]}, "run_times": {"this_property": ["Our DFT code, r²SCAN DFPT Γ-point phonons, permittivity and Born charges with their ground state (3 atoms, 7×7×7 k-mesh, 10×10×10 non-uniform k-mesh for the field's response in a reduced basis): 1.9 min on 4 vCPUs (AMD EPYC).", "Our DFT code, r²SCAN single point with band energies, 2 runs (3 atoms, 7×7×7 k-mesh): 8 s (bands at 56 k-points) and 8 s (bands at 49 k-points) on 4 vCPUs (AMD EPYC).", "Our DFT code, r²SCAN single point with band energies (3 atoms, 7×7×7 k-mesh, bands at 169 k-points): 5 s on 16 vCPUs (Intel Xeon).", "Together these used 10 vCPU-minutes."]}}